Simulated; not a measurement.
{"material": "GaAs₀.₈₇₅Sb₀.₁₂₅/Ge on GaAs(110)", "family": "junctions between semiconductors of different families", "design": {"substrate": "GaAs", "face": "110", "first": "GaAs0.875Sb0.125", "second": "Ge"}, "junction": "GaAs₀.₈₇₅Sb₀.₁₂₅/Ge on GaAs(110)", "substrate": "GaAs", "face": "110", "method": "VASP. Each layer is strained to the substrate's lattice and relaxed in r²SCAN+rVV10. Its band edges are HSE06's, plus the shift that spin–orbit coupling gives the valence edge in r²SCAN. A superlattice of the two, relaxed in r²SCAN, lines them up. An alloy's conduction edge is the centre of its lowest unfolded valley. Its valence edge comes from the centre of its cell's three top levels, split again by the standard three-band formula, with its parents' calculated splitting under this strain and the cell's own strength of spin–orbit coupling.", "check_against_measurements": {"summary": "Against 14 measured junctions between families, the barrier for holes missed by 0.38 eV on average and by up to 0.75. Ten have germanium or its tin alloy as one side, six of them from one laboratory, and all ten steps came out too large in size. Only two join a III–V to a II–VI, and both came out about 0.2 eV too small. The other two, with silicon and copper chloride, came out 0.6 eV too small, and silicon-rich layers were left out of these rules after that was seen. Ten were measured on (001), where the offset depends on the interface's make-up, and all were calculated on (110). Barriers for electrons missed by 0.34 on average, their changes were no better than predicting none, and the gaps weren't scored.", "properties": {"barrier for holes": {"bar": "missed, with values 0.38 eV off on average against a bar of 0.34, though its error in a change is 0.17 where predicting no change has 0.49", "least_change_taken_as_resolved": "0.65 eV"}}, "failed": {"barrier for electrons": "an error in a change of 0.34 eV, against a bar of 0.17 and 0.33 for predicting no change"}}, "limits": "The atoms are at rest and the interfaces abrupt. Each layer is taken as coherent and uniform, whether or not it could be grown so. This method's gaps are mostly too small, by up to about 0.3 eV in cubic III–V compounds, 0.5 in cubic II–VI ones and 0.9 in ZnO, so it can close a narrow gap that is really open. Real interfaces between families mix and dope each other, which is left out. Against the centre of the top levels in cells of 256 atoms, in r²SCAN without spin–orbit coupling, an alloy's valence edge was mostly within 0.04 eV, but up to 0.12 too low in alloys of very unlike anions, whose highest, partly localised level lay up to 0.18 above it. The small cell also mixes the valleys, so the conduction edge can lie 0.3 eV above the cell's lowest level, and is then uncertain by about 0.1.", "definition": "A barrier is the step in energy that a carrier meets in passing from the first layer into the second, as the mean of the superlattice's two interfaces. For electrons it is the second layer's conduction edge less the first's, and for holes the first layer's valence edge less the second's.", "barriers_eV": {"HSE06": {"electrons": 0.004, "holes": -0.391}, "HSE06 with spin–orbit coupling": {"electrons": 0.004, "holes": -0.366}}, "alignment_as_calculated": "of type II, with electrons in the first layer and holes in the second, whose edges lie 0.71 eV apart, though its smaller barrier is near enough to zero for the method's error to change the type", "first_layer": {"material": "GaAs0.875Sb0.125", "cell": "one special quasirandom structure of 32 atoms", "unstrained_a_by_Vegards_law_A": 5.708, "mean_strain_in_plane_percent": -1.0, "strain_along_growth_axis_percent": 0.64, "mean_tensile_stress_in_plane_GPa": -1.6, "mean_bond_lengths_A": {"Ga–As": 2.446, "Ga–Sb": 2.571}, "band_gap_eV": {"HSE06": 1.193, "HSE06 with spin–orbit coupling": 1.073}, "HSE06_valleys_above_conduction_edge_eV": {"Γ": [0.0], "L": [0.42, 0.41, 0.25, 0.24], "Δ": [0.62, 0.61, 0.52], "X": [0.69, 0.69, 0.55]}, "splitting_of_top_two_valence_bands_from_its_parents_under_this_strain_eV": 0.074, "small_cells_own_highest_level_above_the_valence_edge_eV": 0.006, "structure_before_relaxing": {"cell_A": [[7.992, 0.0, 0.0], [0.0, 11.302, 0.0], [0.0, 0.0, 8.121]], "symbols": ["Ga", "As", "Ga", "As", "Ga", "As", "Ga", "As", "Ga", "As", "Ga", "As", "Ga", "As", "Ga", "As", "Ga", "As", "Ga", "As", "Ga", "Sb", "Ga", "As", "Ga", "As", "Ga", "As", "Ga", "As", "Ga", "Sb"], "positions_A": [[0.0, 0.0, 1.015], [0.0, 1.413, 3.045], [1.998, 2.826, 3.045], [1.998, 4.238, 1.015], [0.0, 0.0, 5.076], [0.0, 1.413, 7.106], [1.998, 2.826, 7.106], [1.998, 4.238, 5.076], [0.0, 5.651, 1.015], [0.0, 7.064, 3.045], [1.998, 8.476, 3.045], [1.998, 9.889, 1.015], [0.0, 5.651, 5.076], [0.0, 7.064, 7.106], [1.998, 8.476, 7.106], [1.998, 9.889, 5.076], [3.996, 0.0, 1.015], [3.996, 1.413, 3.045], [5.994, 2.826, 3.045], [5.994, 4.238, 1.015], [3.996, 0.0, 5.076], [3.996, 1.413, 7.106], [5.994, 2.826, 7.106], [5.994, 4.238, 5.076], [3.996, 5.651, 1.015], [3.996, 7.064, 3.045], [5.994, 8.476, 3.045], [5.994, 9.889, 1.015], [3.996, 5.651, 5.076], [3.996, 7.064, 7.106], [5.994, 8.476, 7.106], [5.994, 9.889, 5.076]]}, "structure_after_relaxing": {"cell_A": [[7.992, 0.0, 0.0], [0.0, 11.302, 0.0], [0.0, 0.0, 8.124]], "symbols": ["Ga", "As", "Ga", "As", "Ga", "As", "Ga", "As", "Ga", "As", "Ga", "As", "Ga", "As", "Ga", "As", "Ga", "As", "Ga", "As", "Ga", "Sb", "Ga", "As", "Ga", "As", "Ga", "As", "Ga", "As", "Ga", "Sb"], "positions_A": [[0.006, 0.007, 1.023], [0.015, 1.433, 3.033], [1.993, 2.856, 3.03], [1.983, 4.257, 1.031], [0.084, 0.085, 5.077], [0.021, 1.434, 7.126], [1.916, 2.934, 7.122], [1.984, 4.259, 5.062], [0.015, 5.658, 1.031], [0.016, 7.03, 3.032], [1.983, 8.457, 3.043], [1.983, 9.857, 1.033], [0.0, 5.679, 5.064], [0.015, 7.034, 7.125], [1.997, 8.48, 7.114], [1.974, 9.856, 5.061], [3.995, -0.074, 1.101], [3.98, 1.434, 3.022], [5.999, 2.836, 3.046], [6.011, 4.255, 1.029], [3.898, 0.009, 4.979], [3.984, 1.425, 7.121], [6.084, 2.908, 7.106], [6.01, 4.258, 5.063], [3.983, 5.633, 1.015], [3.98, 7.029, 3.031], [6.007, 8.382, 2.962], [6.012, 9.856, 1.035], [3.997, 5.658, 5.079], [3.979, 7.032, 7.126], [5.992, 8.407, 7.199], [6.005, 9.86, 5.065]]}}, "second_layer": {"material": "Ge", "cell": "four atoms", "unstrained_a_by_Vegards_law_A": 5.65, "mean_strain_in_plane_percent": 0.02, "strain_along_growth_axis_percent": 0.04, "mean_tensile_stress_in_plane_GPa": -0.0, "mean_bond_lengths_A": {"Ge–Ge": 2.447}, "band_gap_eV": {"HSE06": 0.806, "HSE06 with spin–orbit coupling": 0.711}, "HSE06_valleys_above_conduction_edge_eV": {"L": [0.0, 0.0, -0.0, -0.0], "Γ": [0.08], "Δ": [0.24, 0.24, 0.24], "X": [0.44, 0.44, 0.44]}, "r2SCAN_splitting_of_top_two_valence_bands_eV": 0.002, "structure_before_relaxing": {"cell_A": [[3.996, 0.0, 0.0], [0.0, 5.651, 0.0], [0.0, 0.0, 3.995]], "symbols": ["Ge", "Ge", "Ge", "Ge"], "positions_A": [[0.0, 0.0, 0.999], [0.0, 1.413, 2.996], [1.998, 2.826, 2.996], [1.998, 4.238, 0.999]]}, "structure_after_relaxing": {"cell_A": [[3.996, 0.0, 0.0], [0.0, 5.651, 0.0], [0.0, 0.0, 3.997]], "symbols": ["Ge", "Ge", "Ge", "Ge"], "positions_A": [[0.0, 0.0, 0.999], [-0.0, 1.413, 2.998], [1.998, 2.826, 2.998], [1.998, 4.238, 0.999]]}}, "superlattice_before_relaxing": {"cell_A": [[7.992, 0.0, 0.0], [0.0, 11.302, 0.0], [0.0, 0.0, 32.235]], "symbols": ["Ga", "As", "Ga", "As", "Ga", "As", "Ga", "As", "Ga", "As", "Ga", "As", "Ga", "As", "Ga", "As", "Ga", "As", "Ga", "As", "Ga", "Sb", "Ga", "As", "Ga", "As", "Ga", "As", "Ga", "As", "Ga", "Sb", "Ga", "As", "Ga", "As", "Ga", "As", "Ga", "As", "Ga", "As", "Ga", "As", "Ga", "As", "Ga", "As", "Ga", "As", "Ga", "As", "Ga", "Sb", "Ga", "As", "Ga", "As", "Ga", "As", "Ga", "As", "Ga", "Sb", "Ge", "Ge", "Ge", "Ge", "Ge", "Ge", "Ge", "Ge", "Ge", "Ge", "Ge", "Ge", "Ge", "Ge", "Ge", "Ge", "Ge", "Ge", "Ge", "Ge", "Ge", "Ge", "Ge", "Ge", "Ge", "Ge", "Ge", "Ge", "Ge", "Ge", "Ge", "Ge", "Ge", "Ge", "Ge", "Ge", "Ge", "Ge", "Ge", "Ge", "Ge", "Ge", "Ge", "Ge", "Ge", "Ge", "Ge", "Ge", "Ge", "Ge", "Ge", "Ge", "Ge", "Ge", "Ge", "Ge", "Ge", "Ge", "Ge", "Ge", "Ge", "Ge", "Ge", "Ge"], "positions_A": [[0.006, 0.007, 1.023], [0.015, 1.433, 3.033], [1.993, 2.856, 3.03], [1.983, 4.257, 1.031], [0.084, 0.085, 5.077], [0.021, 1.434, 7.126], [1.916, 2.934, 7.122], [1.984, 4.259, 5.062], [0.015, 5.658, 1.031], [0.016, 7.03, 3.032], [1.983, 8.457, 3.043], [1.983, 9.857, 1.033], [0.0, 5.679, 5.064], [0.015, 7.034, 7.125], [1.997, 8.48, 7.114], [1.974, 9.856, 5.061], [3.995, 11.228, 1.101], [3.98, 1.434, 3.022], [5.999, 2.836, 3.046], [6.011, 4.255, 1.029], [3.898, 0.009, 4.979], [3.984, 1.425, 7.121], [6.084, 2.908, 7.106], [6.01, 4.258, 5.063], [3.983, 5.633, 1.015], [3.98, 7.029, 3.031], [6.007, 8.382, 2.962], [6.012, 9.856, 1.035], [3.997, 5.658, 5.079], [3.979, 7.032, 7.126], [5.992, 8.407, 7.199], [6.005, 9.86, 5.065], [0.006, 0.007, 9.147], [0.015, 1.433, 11.157], [1.993, 2.856, 11.154], [1.983, 4.257, 9.155], [0.084, 0.085, 13.201], [0.021, 1.434, 15.25], [1.916, 2.934, 15.246], [1.984, 4.259, 13.186], [0.015, 5.658, 9.155], [0.016, 7.03, 11.156], [1.983, 8.457, 11.167], [1.983, 9.857, 9.157], [0.0, 5.679, 13.188], [0.015, 7.034, 15.249], [1.997, 8.48, 15.238], [1.974, 9.856, 13.185], [3.995, 11.228, 9.225], [3.98, 1.434, 11.146], [5.999, 2.836, 11.17], [6.011, 4.255, 9.153], [3.898, 0.009, 13.103], [3.984, 1.425, 15.245], [6.084, 2.908, 15.23], [6.01, 4.258, 13.187], [3.983, 5.633, 9.139], [3.98, 7.029, 11.154], [6.007, 8.382, 11.086], [6.012, 9.856, 9.159], [3.997, 5.658, 13.203], [3.979, 7.032, 15.25], [5.992, 8.407, 15.323], [6.005, 9.86, 13.189], [0.0, 0.0, 17.247], [0.0, 1.413, 19.246], [1.998, 2.826, 19.246], [1.998, 4.238, 17.247], [0.0, 0.0, 21.244], [0.0, 1.413, 23.242], [1.998, 2.826, 23.242], [1.998, 4.238, 21.244], [0.0, 0.0, 25.241], [0.0, 1.413, 27.239], [1.998, 2.826, 27.239], [1.998, 4.238, 25.241], [0.0, 0.0, 29.238], [0.0, 1.413, 31.236], [1.998, 2.826, 31.236], [1.998, 4.238, 29.238], [0.0, 5.651, 17.247], [0.0, 7.064, 19.246], [1.998, 8.477, 19.246], [1.998, 9.889, 17.247], [0.0, 5.651, 21.244], [0.0, 7.064, 23.242], [1.998, 8.477, 23.242], [1.998, 9.889, 21.244], [0.0, 5.651, 25.241], [0.0, 7.064, 27.239], [1.998, 8.477, 27.239], [1.998, 9.889, 25.241], [0.0, 5.651, 29.238], [0.0, 7.064, 31.236], [1.998, 8.477, 31.236], [1.998, 9.889, 29.238], [3.996, 0.0, 17.247], [3.996, 1.413, 19.246], [5.994, 2.826, 19.246], [5.994, 4.238, 17.247], [3.996, 0.0, 21.244], [3.996, 1.413, 23.242], [5.994, 2.826, 23.242], [5.994, 4.238, 21.244], [3.996, 0.0, 25.241], [3.996, 1.413, 27.239], [5.994, 2.826, 27.239], [5.994, 4.238, 25.241], [3.996, 0.0, 29.238], [3.996, 1.413, 31.236], [5.994, 2.826, 31.236], [5.994, 4.238, 29.238], [3.996, 5.651, 17.247], [3.996, 7.064, 19.246], [5.994, 8.477, 19.246], [5.994, 9.889, 17.247], [3.996, 5.651, 21.244], [3.996, 7.064, 23.242], [5.994, 8.477, 23.242], [5.994, 9.889, 21.244], [3.996, 5.651, 25.241], [3.996, 7.064, 27.239], [5.994, 8.477, 27.239], [5.994, 9.889, 25.241], [3.996, 5.651, 29.238], [3.996, 7.064, 31.236], [5.994, 8.477, 31.236], [5.994, 9.889, 29.238]]}, "superlattice_after_relaxing": {"cell_A": [[7.992, 0.0, 0.0], [0.0, 11.302, 0.0], [0.0, 0.0, 32.235]], "symbols": ["Ga", "As", "Ga", "As", "Ga", "As", "Ga", "As", "Ga", "As", "Ga", "As", "Ga", "As", "Ga", "As", "Ga", "As", "Ga", "As", "Ga", "Sb", "Ga", "As", "Ga", "As", "Ga", "As", "Ga", "As", "Ga", "Sb", "Ga", "As", "Ga", "As", "Ga", "As", "Ga", "As", "Ga", "As", "Ga", "As", "Ga", "As", "Ga", "As", "Ga", "As", "Ga", "As", "Ga", "Sb", "Ga", "As", "Ga", "As", "Ga", "As", "Ga", "As", "Ga", "Sb", "Ge", "Ge", "Ge", "Ge", "Ge", "Ge", "Ge", "Ge", "Ge", "Ge", "Ge", "Ge", "Ge", "Ge", "Ge", "Ge", "Ge", "Ge", "Ge", "Ge", "Ge", "Ge", "Ge", "Ge", "Ge", "Ge", "Ge", "Ge", "Ge", "Ge", "Ge", "Ge", "Ge", "Ge", "Ge", "Ge", "Ge", "Ge", "Ge", "Ge", "Ge", "Ge", "Ge", "Ge", "Ge", "Ge", "Ge", "Ge", "Ge", "Ge", "Ge", "Ge", "Ge", "Ge", "Ge", "Ge", "Ge", "Ge", "Ge", "Ge", "Ge", "Ge", "Ge", "Ge"], "positions_A": [[0.001, -0.024, 1.021], [0.019, 1.358, 3.056], [1.994, 2.787, 3.028], [1.999, 4.191, 1.016], [0.081, 0.01, 5.085], [0.02, 1.359, 7.126], [1.919, 2.856, 7.102], [1.98, 4.194, 5.051], [0.004, 5.603, 0.974], [0.019, 6.942, 3.009], [1.988, 8.379, 3.032], [2.0, 9.847, 1.057], [-0.001, 5.616, 5.059], [0.013, 6.963, 7.119], [1.998, 8.403, 7.097], [1.968, 9.777, 5.048], [3.994, 11.282, 0.98], [3.974, 1.361, 3.002], [5.996, 2.746, 3.061], [5.991, 4.185, 1.056], [3.894, -0.078, 4.948], [3.986, 1.343, 7.094], [6.083, 2.831, 7.088], [6.012, 4.19, 5.055], [3.99, 5.616, 0.992], [3.976, 6.944, 3.046], [6.0, 8.294, 2.916], [5.991, 9.841, 1.02], [3.997, 5.583, 5.088], [3.98, 6.959, 7.125], [5.991, 8.334, 7.173], [6.007, 9.778, 5.025], [0.006, -0.07, 9.137], [0.016, 1.356, 11.142], [1.994, 2.777, 11.123], [1.983, 4.183, 9.131], [0.083, -0.001, 13.177], [0.025, 1.402, 15.197], [1.908, 2.934, 15.259], [1.984, 4.177, 13.149], [0.011, 5.582, 9.144], [0.014, 6.96, 11.144], [1.984, 8.384, 11.135], [1.983, 9.783, 9.131], [0.0, 5.593, 13.169], [0.016, 6.998, 15.215], [1.999, 8.461, 15.238], [1.973, 9.776, 13.149], [3.994, 11.155, 9.208], [3.981, 1.355, 11.136], [5.999, 2.756, 11.138], [6.008, 4.177, 9.13], [3.895, -0.074, 13.097], [3.979, 1.408, 15.216], [6.091, 2.893, 15.225], [6.009, 4.176, 13.143], [3.984, 5.56, 9.132], [3.981, 6.959, 11.142], [6.005, 8.315, 11.064], [6.011, 9.784, 9.134], [3.997, 5.57, 13.177], [3.98, 6.993, 15.203], [5.992, 8.376, 15.359], [6.003, 9.777, 13.181], [0.003, 0.03, 17.254], [-0.002, 1.492, 19.23], [1.999, 2.898, 19.25], [1.975, 4.3, 17.25], [0.0, 0.08, 21.241], [0.002, 1.493, 23.245], [2.0, 2.906, 23.265], [2.003, 4.303, 21.256], [0.0, 0.078, 25.247], [0.001, 1.489, 27.25], [1.998, 2.904, 27.263], [1.998, 4.317, 25.263], [-0.001, 0.083, 29.253], [-0.004, 1.428, 31.294], [1.998, 2.83, 31.217], [1.998, 4.318, 29.265], [0.005, 5.715, 17.314], [-0.002, 7.159, 19.283], [1.992, 8.558, 19.266], [1.985, 9.891, 17.22], [0.002, 5.71, 21.252], [0.002, 7.136, 23.247], [1.998, 8.554, 23.259], [2.003, 9.973, 21.262], [0.002, 5.73, 25.25], [0.001, 7.136, 27.25], [1.997, 8.551, 27.269], [1.998, 9.963, 25.265], [0.002, 5.734, 29.253], [-0.005, 7.091, 31.283], [1.997, 8.499, 31.236], [1.998, 9.971, 29.269], [3.997, -0.048, 17.368], [4.001, 1.487, 19.269], [5.995, 2.911, 19.234], [6.018, 4.295, 17.211], [3.998, 0.089, 21.275], [3.996, 1.494, 23.27], [5.994, 2.905, 23.261], [5.991, 4.305, 21.251], [3.997, 0.074, 25.257], [3.995, 1.49, 27.248], [5.994, 2.903, 27.268], [5.995, 4.317, 25.263], [3.997, 0.081, 29.24], [3.999, 1.429, 31.269], [5.993, 2.844, 31.234], [5.994, 4.322, 29.271], [3.991, 5.672, 17.272], [4.0, 7.154, 19.235], [6.002, 8.566, 19.303], [6.012, 9.885, 17.261], [3.996, 5.726, 21.233], [3.996, 7.138, 23.241], [5.996, 8.551, 23.27], [5.991, 9.976, 21.288], [3.996, 5.729, 25.246], [3.995, 7.136, 27.249], [5.995, 8.547, 27.26], [5.996, 9.963, 25.266], [3.995, 5.736, 29.256], [4.0, 7.093, 31.289], [5.994, 8.507, 31.203], [5.994, 9.973, 29.246]]}, "run_times": ["r²SCAN+rVV10 relaxation of a strained layer in VASP, 2 runs (4 to 32 atoms): 121 to 1,114 s each on 16 vCPUs (AMD EPYC).", "r²SCAN and HSE06 levels of a strained layer in VASP, 2 runs (4 to 32 atoms): 413 to 2,966 s each on 16 vCPUs (AMD EPYC).", "r²SCAN levels of a strained layer, without and with spin–orbit coupling, in VASP, 2 runs (4 to 32 atoms): 45 to 825 s each on 16 vCPUs (AMD EPYC).", "r²SCAN relaxation of the superlattice in VASP (128 atoms): 2,454 s on 60 vCPUs (AMD EPYC)."]}